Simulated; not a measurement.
{"series": "Ni adatoms on faces of Mo", "what_changes": "the face", "about": "These values are gathered from the members' own records, and the series may have further members that aren't given here. A pair of members is compared in the methods that have both. The methods disagree on it if two put it in opposite orders, each by more than any stated margin, and it's otherwise too close to tell if one is within that margin. Signs are counted likewise. A percentage is null where the mean size is within the margin. Agreement between methods doesn't show that they're right.", "quantities": [{"quantity": "barrier for hopping, in the easiest direction, in eV", "methods_and_checks": ["Plane-wave PAW in the DFT code. Sites and paths were searched on a learned potential that was corrected to each member's first method, and were converged in every semilocal one, while any hybrid's values are single points. A barrier for hopping is the highest saddle on the lowest route that was found from the adatom's lowest site to a copy of it, less that site's energy. On flat faces, mostly of metals, r²SCAN+rVV10's barriers have a median error of 26% against 87 measurements, which misses our mark of 20%."], "members": [{"member": "Mo(100)", "note": "Its own record lists a doubt.", "PBEsol": 1.083, "r²SCAN+rVV10": 1.137, "RPBE": 1.048}, {"member": "Mo(110)", "r²SCAN+rVV10": 0.421, "PBEsol": 0.442, "RPBE": 0.38}, {"member": "Mo(211)", "note": "Its own record lists a doubt.", "r²SCAN+rVV10": 0.48, "PBEsol": 0.443, "RPBE": 0.382}], "agreement": {"margin": 0.02, "all methods": {"on_each_member's_sign": {"agree": 3, "disagree": 0}, "on_each_pair's_order": {"agree": 2, "disagree": 0, "too_close_to_tell": 1}}, "r²SCAN+rVV10 against PBEsol": {"on_each_member's_sign": {"agree": 3, "disagree": 0}, "on_each_pair's_order": {"agree": 2, "disagree": 0, "too_close_to_tell": 1}, "mean_difference": 0.0233, "mean_absolute_difference_as_percent_of_the_mean_size": 5.7, "mean_absolute_difference_in_changes_between_members_as_percent_of_their_mean_size": 11.7}, "RPBE against PBEsol": {"on_each_member's_sign": {"agree": 3, "disagree": 0}, "on_each_pair's_order": {"agree": 2, "disagree": 0, "too_close_to_tell": 1}, "mean_difference": -0.0527, "mean_absolute_difference_as_percent_of_the_mean_size": 8.0, "mean_absolute_difference_in_changes_between_members_as_percent_of_their_mean_size": 4.2}}}, {"quantity": "barrier for exchange with a surface atom, in eV", "methods_and_checks": ["Plane-wave PAW in the DFT code. Sites and paths were searched on a learned potential that was corrected to each member's first method, and were converged in every semilocal one, while any hybrid's values are single points. In an exchange the adatom takes a surface atom's place, and that atom becomes the adatom. On flat faces, mostly of metals, r²SCAN+rVV10's barriers have a median error of 26% against 87 measurements, which misses our mark of 20%."], "members": [{"member": "Mo(100)", "note": "Its own record lists a doubt.", "PBEsol": 1.076, "r²SCAN+rVV10": 1.184, "RPBE": 1.045}, {"member": "Mo(211)", "note": "Its own record lists a doubt.", "r²SCAN+rVV10": 1.599, "PBEsol": 1.548, "RPBE": 1.458}], "agreement": {"margin": 0.02, "all methods": {"on_each_member's_sign": {"agree": 2, "disagree": 0}, "on_each_pair's_order": {"agree": 1, "disagree": 0}}, "r²SCAN+rVV10 against PBEsol": {"on_each_member's_sign": {"agree": 2, "disagree": 0}, "on_each_pair's_order": {"agree": 1, "disagree": 0}, "mean_difference": 0.0795, "mean_absolute_difference_as_percent_of_the_mean_size": 6.1, "mean_absolute_difference_in_changes_between_members_as_percent_of_their_mean_size": 12.1}, "RPBE against PBEsol": {"on_each_member's_sign": {"agree": 2, "disagree": 0}, "on_each_pair's_order": {"agree": 1, "disagree": 0}, "mean_difference": -0.0605, "mean_absolute_difference_as_percent_of_the_mean_size": 4.6, "mean_absolute_difference_in_changes_between_members_as_percent_of_their_mean_size": 12.5}}}, {"quantity": "adsorption energy, in eV", "methods_and_checks": ["Plane-wave PAW in the DFT code. Sites and paths were searched on a learned potential that was corrected to each member's first method, and were converged in every semilocal one, while any hybrid's values are single points. An adsorption energy is from the clean slab and the free atom, and is negative where the atom binds. Against 26 measured adsorption energies of metal atoms, nearly all on metals, r²SCAN+rVV10's median error is 26% (0.53 eV; always guessing the measured median gives 15%), and it binds too strongly in 21. That misses our mark of 10%."], "members": [{"member": "Mo(100)", "note": "Its own record lists a doubt.", "PBEsol": -5.663, "r²SCAN+rVV10": -4.861, "RPBE": -4.363}, {"member": "Mo(110)", "r²SCAN+rVV10": -4.481, "PBEsol": -5.21, "RPBE": -4.094}, {"member": "Mo(211)", "note": "Its own record lists a doubt.", "r²SCAN+rVV10": -4.862, "PBEsol": -5.606, "RPBE": -4.385}], "agreement": {"margin": 0.02, "all methods": {"on_each_member's_sign": {"agree": 3, "disagree": 0}, "on_each_pair's_order": {"agree": 2, "disagree": 1}}, "r²SCAN+rVV10 against PBEsol": {"on_each_member's_sign": {"agree": 3, "disagree": 0}, "on_each_pair's_order": {"agree": 2, "disagree": 0, "too_close_to_tell": 1}, "mean_difference": 0.758, "mean_absolute_difference_as_percent_of_the_mean_size": 13.8, "mean_absolute_difference_in_changes_between_members_as_percent_of_their_mean_size": 16.1}, "RPBE against PBEsol": {"on_each_member's_sign": {"agree": 3, "disagree": 0}, "on_each_pair's_order": {"agree": 2, "disagree": 1}, "mean_difference": 1.21, "mean_absolute_difference_as_percent_of_the_mean_size": 22.1, "mean_absolute_difference_in_changes_between_members_as_percent_of_their_mean_size": 40.6}}}]}